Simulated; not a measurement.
{"formula": "Ni3TiS4", "space_group": "P-43m", "property": "Bader charges", "method": {"name": "r²SCAN, with Bader's analysis of the density", "program": "our DFT code", "known_error": "In our tests on over 100 crystals, our DFT code's and VASP's mean charges of an element differed by 0.01 e in the median, and by about 0.3 e at most, in perchlorates, where our DFT code's match a calculation with all the electrons."}, "notes": ["A Bader charge is not an oxidation state: in a salt it's usually smaller, and in an alloy it also counts how the atoms share the space.", "Our own script averages the atoms' charges, and gives any maximum of the density on a bond between two like atoms of a non-metal or metalloid to those atoms.", "Electrons between the atoms, as in an electride, count as an atom's unless the density has a maximum there.", "The remaining notes are on the crystal's structure and ground state.", "Without a U, r²SCAN can turn an insulating sulfide or selenide with moments into a metal, as r²SCAN did GaV₄S₈ in our tests, though most such metals had no gap in HSE06 either.", "r²SCAN can give a metal moments that are too large, or that the real one lacks, and can choose the wrong order."], "caution": "The crystal's structure or ground state is in some doubt; see the notes after the results.", "values": {"mean_charges_e": {"Ni": 0.53, "Ti": 1.59, "S": -0.79}, "mean_basin_volumes_Å3": {"Ni": 13.3, "Ti": 8.9, "S": 25.1}}, "structure": {"cell": {"a": 5.306}, "sites": [["Ni", "3c", 0, 0.5, 0.5], ["Ti", "1b", 0.5, 0.5, 0.5], ["S", "4e", 0.2537, 0.2537, 0.2537]], "relaxed_in": "r²SCAN", "starting_structure": "a calculated one from the Alexandria database"}, "ground_state": {"method": "r²SCAN", "program": "our DFT code", "energy_above_hull_meV_per_atom": 115, "magnetic_order": "antiferromagnetic"}, "notes_on_the_results": {"notes": ["The remaining notes are on the crystal's structure and ground state.", "In its magnetic order, a distortion strains the crystal by up to 1.4% and shifts atoms by up to 0.02 Å, which is averaged out in the structure that is given."]}, "run_times": {"this_property": ["Our DFT code, r²SCAN single point with Bader charges (16 atoms, 432 k-points, spin-polarised): 73 s on 16 vCPUs (AMD EPYC)."]}}